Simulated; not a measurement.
{"formula": "Sr2Zn4Sn3Bi", "space_group": "P-4m2", "property": "relaxed structure and formation energy", "method": {"name": "r²SCAN", "program": "dft", "known_error": "On alloys and other crystals with few anions or none in our tests, it missed measured formation enthalpies by 0.05 eV per atom and volumes by 1.5% on average. Its competing phases and elements may have used any of our builds. Put on one zero, their energies agreed within 0.13 meV per atom in nine of ten, but about one magnetic run in fifty ended in another state."}, "notes": ["A learned potential took the relaxation's first steps, and DFT finished it. No distortion of lower symmetry was looked for, except any that an order of spins or orbitals brings, so the crystal may be unstable against one.", "The hull is built from a list of measured and predicted phases of these elements, in the same method. Most of those were relaxed by a learned potential and then loosely by DFT, which in a few left the potential's cell as it was.", "Without spin–orbit coupling, which lowers free atoms of Tl, Pb, Bi and Po, the cohesive energy is too high.", "The states at the Fermi level are averaged over about 0.1 eV.", "A label such as Zn1 counts that element's sites, in the structure's order.", "Our list of phases has no other structure of this formula, so none was compared.", "r²SCAN puts grey tin, the reference for Sn, about 0.1 eV per atom too far below white tin, the metal (against the real difference in Mehl et al., arXiv:2010.07168). So a metal's formation energy can be about 0.1 eV too high for each Sn atom, as our fit to measured intermetallics also finds, with a wide scatter. That changes its energy above the hull only where elemental Sn is a competing phase."], "values": {"formation_energy_eV_per_atom": -0.374, "energy_above_hull_meV_per_atom": 56, "cohesive_energy_eV_per_atom": 2.53, "band_gap_eV": 0.0, "states_at_fermi_level_per_eV_per_atom": 0.22, "unenhanced_sommerfeld_coefficient_mJ_per_K2_per_mol_of_atoms": 0.51, "density_g_per_cm3": 6.59, "volume_Å3_per_atom": 25.25, "magnetic_order": "none", "formation_energy_with_spin_orbit_eV_per_atom": -0.367, "band_gap_with_spin_orbit_eV": 0.0, "states_at_fermi_level_with_spin_orbit_per_eV_per_atom": 0.21, "dimensions_of_bonding": 3, "is_polar": false, "nearest_neighbours_Å": {"Zn–Sn": 2.6, "Zn–Bi": 2.84, "Sr–Zn": 3.55}, "neighbours": {"Sr": "8 Zn (4 at 3.55 and 4 at 3.64 Å), 6 Sn (4 at 3.57 and 2 at 3.78 Å) and 2 Bi at 3.78 Å [1 more Sn at 4.07 Å]", "Zn1 and Zn2": "4 Sn at 2.77 Å, 4 Zn at 3.36 Å and 4 Sr at 3.55 Å", "Zn3": "3 Sn (1 at 2.60 and 2 at 2.84 Å), 2 Bi at 2.84 Å and 4 Sr at 3.64 Å", "Sn1": "4 Zn at 2.84 Å, 4 Bi at 3.36 Å and 4 Sr at 3.78 Å [distorted cuboctahedron]", "Sn2": "5 Zn (1 at 2.60 and 4 at 2.77 Å) and 4 Sr at 3.57 Å [1 more Sr at 4.07 Å]", "Bi": "4 Zn at 2.84 Å, 4 Sn at 3.36 Å and 4 Sr at 3.78 Å [distorted cuboctahedron]"}, "lowest_mixture_of_other_formulas": [{"formula": "SrZn2Sn2", "space_group": "P2_1/m", "share_of_atoms": 0.43, "formation_energy_eV_per_atom": -0.401, "structure_is_from": "the Materials Project"}, {"formula": "Sr2ZnBi2", "space_group": "Ibam", "share_of_atoms": 0.25, "formation_energy_eV_per_atom": -0.863, "structure_is_by_analogy": true}, {"formula": "Sr4Zn51", "space_group": "R-3", "share_of_atoms": 0.192, "formation_energy_eV_per_atom": -0.219, "structure_is_from": "the Materials Project"}, {"formula": "Sn", "share_of_atoms": 0.128}], "energy_above_that_mixture_meV_per_atom": 56}, "structure": {"cell": {"a": 4.756, "c": 11.163}, "sites": [["Sr", "2g", 0, 0.5, 0.2364], ["Zn", "1a", 0, 0, 0], ["Zn", "1b", 0.5, 0.5, 0], ["Zn", "2g", 0, 0.5, 0.6392], ["Sn", "1c", 0.5, 0.5, 0.5], ["Sn", "2g", 0, 0.5, 0.872], ["Bi", "1d", 0, 0, 0.5]], "relaxed_in": "r²SCAN", "before_relaxation": {"source": "a calculated one from the Alexandria database", "space_group": "P-4m2", "cell": {"a": 4.806, "c": 11.279}, "sites": [["Sr", "2g", 0, 0.5, 0.2377], ["Zn", "1a", 0, 0, 0], ["Zn", "1b", 0.5, 0.5, 0], ["Zn", "2g", 0, 0.5, 0.6397], ["Sn", "1c", 0.5, 0.5, 0.5], ["Sn", "2g", 0, 0.5, 0.873], ["Bi", "1d", 0, 0, 0.5]]}}, "notes_on_the_results": {"notes": ["The values with spin–orbit coupling rest on a further run, with no atom moved. All the others leave it out. The coupling's change in the states at the Fermi level is only rough, above all near a band's edge, since its tetrahedra aren't corrected for the bands' curvature.", "The formation energy is relative to fcc Sr (ferromagnetic in r²SCAN, unlike the real metal; the moments lower that metal by about 8 meV per Sr atom), hcp Zn, grey Sn and rhombohedral Bi.", "No lower state came from starting with parallel spins."]}, "run_times": {"relaxation_and_ground_state": ["The learned potential PET-MAD, first guess at the structure, which DFT may not use (10 atoms): 18 s on 4 vCPUs (AMD EPYC).", "r²SCAN single point, 5 runs (10 atoms): from 9 s (32 k-points, spin-polarised) to 27 s (384 k-points) on 4 vCPUs (AMD EPYC), summing to 79 s.", "r²SCAN relaxation (10 atoms, 144 k-points, 5 steps): 16 s on 4 vCPUs (AMD EPYC).", "r²SCAN single point with band energies (10 atoms, 192 k-points, bands at 101 k-points): 14 s on 16 vCPUs (AMD EPYC).", "r²SCAN single point with density of states (10 atoms, 72 k-points, 576-point k-mesh for the density of states): 30 s on 4 vCPUs (AMD EPYC).", "r²SCAN+SOC single point with density of states (10 atoms, 72 k-points, 576-point k-mesh for the density of states): 28 s on 16 vCPUs (AMD EPYC).", "Together these used 21 vCPU-minutes."]}}